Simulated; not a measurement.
{"fragment": "N2O", "formula": "N2O", "covered_by": "(Cp)*, 3 in the cell, or 1.9 a nm²", "abbreviations": {"Cp": "cyclopentadienyl, C5H5"}, "face": "Ru(0001)", "about": "Part of a network of reactions for the thermal atomic layer deposition of Ru on itself. The slab was cut from the crystal at rev-vdW-DF2's lattice (a = 2.711, c = 4.276 Å), and is 6.4 Å thick, with its lowest 50% of atoms held. In rev-vdW-DF2's tests of this slab with Cl, CO and an adatom, a finer k-mesh than the energies' moved an energy of adsorption by up to 0.01 eV (0.5%), a wider cell (where the site was the same) by 0.01 eV (0.6%), and more held layers by 0.07 eV (3.3%), where the percentages are of those energies' mean size.", "method": "Plane-wave PAW DFT in our DFT code. rev-vdW-DF2 made the structures and vibrations, from starts that learned potentials proposed, and r²SCAN+rVV10, optB88-vdW and RPBE are single points on those structures. optB88-vdW is close kin to rev-vdW-DF2, so their agreement shows little. RPBE has no dispersion, so it binds large fragments too weakly, to the slab and to each other. A star marks what is adsorbed. Energies are electronic, with no zero-point energy unless they say so. PET-MAD ran with D3 dispersion. The slab is Ru100, with its lowest 50 atoms held, in a cell of 1.59 nm² by 22.5 Å, with a dipole correction. Its k-mesh is 2×2 shifted for structures and 3×3 shifted for energies, which are extrapolated from a Gaussian smearing of 0.2 eV. Each energy had a search for lower electronic states. rev-vdW-DF2's also tested for a magnet, and the other methods have spin only where it found one. In a bond or a structure the slab's atoms are marked (s) and the layer's (l), and z is from the slab's highest atom under the layer alone. Atoms count as bonded within 1.22 times the sum of their covalent radii plus 0.1 Å, and hollows of different stacking aren't told apart. Wavenumbers are with the slab held still, so by the reduced mass the stretch of a bond to one of its atoms is too low, by up to about half where that atom is much the lighter. The layer is held still too, so the stretch of a heavy atom's bond to one of its light atoms can be several times too low. The layer's copies are spectators, and whatever the equation names is added to them. Every structure has that same count, which stay whole on the slab but are arranged anew, and its energy is taken against the layer alone, as its own search arranged it, which needn't be the lowest way. What is added can squeeze the spectators into the rest of a small cell, which can cost more than on a wide face at this coverage. Only a metal atom that is added, bare or in a complex, may bond to spectators, and not if one of its ligands is their like. Any other bond to one counts as another species, and so as another step. Whether such a layer would form, or last at a process's temperature, isn't tested here.", "the_layer_alone_in_rev-vdW-DF2": {"copies_by_their_bonds": {"C to 1 Ru (×5)": 3}}, "known_errors": ["Against 9 binding energies of H, O and small molecules on Ru, Rh and Ir, derived from measurements, the mean absolute error was 0.33 eV (29% of the mean size) in rev-vdW-DF2, 0.49 (43%) in r²SCAN+rVV10, 0.33 (29%) in optB88-vdW and 0.29 (25%) in RPBE. In rev-vdW-DF2, all of them were too strong. RPBE's error is mostly that of NH₃ and two alkanes, which it binds too weakly or not at all. In rev-vdW-DF2, 7 differences between them of over 0.2 eV (0.61 on average) were 25% off, and 100% had the right sign. So rev-vdW-DF2 missed our pass mark (0.2 eV and 25%, with differences under 50% off and 85% right in sign). Trends between faces are barely tested. No measured case had a halogen, a precursor or a large ligand, or was on Mo or a compound.", "That check is of clean faces. Among spectators only two values were checked, water's binding among O on Ru and CO's barrier to burning among O on Rh (with 0.44 of a layer, against the measured 0.5), and the mean absolute error was 0.18 eV (20% of the mean size) in rev-vdW-DF2, 0.33 (37%) in r²SCAN+rVV10, 0.18 (21%) in optB88-vdW and 0.27 (30%) in RPBE. These are too few for a pass.", "A lower arrangement may exist. A fragment that is no step's reactant has seldom had such a start.", "Of 161 random states and tops on covered faces, a search twice as long from another seed found one lower by over 0.1 eV for 29 (18%), by 1.12 eV at most, and only a higher one for 25. It found one for 1 of the 2 that had none.", "In 14 random cases with no spin in the narrower cells, VASP's r²SCAN+rVV10 gave the saddles' heights over their two ends within 0.008 eV of this program's on average (1.0% of their mean size), and 0.04 eV at worst."], "search": "The learned potential PET-MAD relaxed 56 starts, and then 32 changes to the lowest. The starts brought the free molecule down onto the layer or into a hole in it, or took its poses from the clean face, so a lower form may lie behind a barrier. Another learned potential relaxed the lowest again. DFT relaxed 5 of the proposed structures.", "reaction": "N2O(g) → N2O*", "its_energy_eV": {"covered": {"rev-vdW-DF2": -1.5, "r²SCAN+rVV10": -1.73, "optB88-vdW": -1.49, "RPBE": -0.33, "range": "1.40 eV, 111% of their mean size (0.24 eV without RPBE)", "signs": "agree"}}, "entrance": "PET-MAD pressed the molecule through the layer onto the slab and lifted it off in several ways, and DFT relaxed only the highest point of the lowest one or two, with the height of its centre held and springs that keep its bonds from stretching far, which can raise it. A point whose layer then moved by over 0.8 Å is passed over, so the easiest way in may be lower. It lay 4.2 Å from the slab, and at -0.08 eV against the free molecule in rev-vdW-DF2. So no clear barrier over the gas was seen, but the potential may hide one further in.", "in_rev-vdW-DF2": {"bonded": "N to 3 Ru; N to 1 Ru; O to 1 Ru", "bonds_to_the_slab_Å": {"N1–Ru(s)": [1.99, 2.08, 2.12], "N2–Ru(s)": [2.14], "O3–Ru(s)": [2.1]}, "own_bonds_Å": {"N1–N2": 1.37, "N2–O3": 1.4}, "bader_charge_e": -1.28, "bader_charges_e": {"N1": -0.62, "N2": -0.03, "O3": -0.63}, "work_function_eV": {"the_layer_alone": 3.97, "with_it": 4.17}, "wavenumbers_cm-1": "169 197 306 344 438 461 667 693 864", "to_the_nearest_spectators_Å": ["O3–H(l) 2.36", "O3–H(l) 2.43", "N2–H(l) 2.58"], "structure_Å": "N1 0.00 0.00 1.22; N2 -1.15 -0.27 1.91; O3 -2.00 0.84 1.92; Ru(s) -1.28 -0.96 -0.12; Ru(s) 1.47 -0.94 0.02; Ru(s) 0.14 1.49 -0.09; Ru(s) -2.55 1.38 -0.03; H(l) -1.88 3.12 2.50; H(l) -4.31 0.29 2.41; H(l) -2.13 -2.58 2.49"}, "notes": ["So that value says nothing of the layer's effect, and isn't given."], "run_times": ["a search for a fragment's layers with the learned potential PET-MAD (180 atoms): 3,117 s on 16 vCPUs (AMD EPYC).", "anneals by molecular dynamics, and relaxations with a learned potential, and not DFT (130 atoms): 112 s on one shared H100.", "relaxations with a learned potential, and not DFT, 2 runs (130 to 133 atoms): 1 s each on one shared H100.", "rev-vdW-DF2 relaxation of a slab in our DFT code, 9 runs (130 to 133 atoms): 353 to 842 s each on 16 vCPUs (AMD EPYC, Intel Xeon).", "rev-vdW-DF2 single point on a slab in our DFT code, with a search for lower electronic states, 6 runs (130 to 133 atoms): 76 to 2,610 s each on 16 vCPUs (AMD EPYC, Intel Xeon).", "a search for a fragment's poses with the learned potential PET-MAD (103 atoms): 631 s on 16 vCPUs (AMD EPYC).", "a search for a fragment's poses among spectators with the learned potential PET-MAD (133 atoms): 917 s on 16 vCPUs (AMD EPYC).", "r²SCAN+rVV10 single point on a slab in our DFT code, with a search for lower electronic states, 4 runs (130 to 133 atoms): 433 to 828 s each on 16 vCPUs (AMD EPYC, Intel Xeon).", "optB88-vdW single point on a slab in our DFT code, with a search for lower electronic states, 4 runs (130 to 133 atoms): 99 to 331 s each on 16 vCPUs (AMD EPYC, Intel Xeon).", "RPBE single point on a slab in our DFT code, with a search for lower electronic states, 4 runs (130 to 133 atoms): 92 to 214 s each on 16 vCPUs (AMD EPYC, Intel Xeon).", "rev-vdW-DF2 force constants of an adsorbate by finite differences in our DFT code (133 atoms): 696 s on 16 vCPUs (AMD EPYC).", "rev-vdW-DF2 relaxation with a molecule's height held in our DFT code, with the learned potential PET-MAD choosing the steps, 2 runs (133 atoms): 566 to 989 s each on 16 vCPUs (Intel Xeon)."]}